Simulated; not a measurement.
{"formula": "BaSrMgBi2", "space_group": "Cmc2_1", "property": "lattice thermal conductivity", "of": {"temperature_K": 600}, "method": {"name": "the phonons' Boltzmann equation with three-phonon, four-phonon and isotope scattering, and wave-like tunnelling between branches, on forces from r²SCAN+rVV10", "program": "The DFT code, phono3py 4.13 and FourPhonon 1.3, with our own scripts for the force constants", "known_error": "In our test of r²SCAN near 300 K on 44 crystals that are bonded in three dimensions, it lay typically 13% above single crystals' measured values and 50% above polycrystals', and one in ten was off by a factor of 2."}, "notes": ["The crystal is taken as perfectly ordered, and any mixing of its elements on one kind of site, as in a solid solution, would usually lower the conductivity, and greatly if their masses differ widely.", "The conductivity is a mean over directions, for the perfect lattice as it is at 0 K, whether or not that survives to this temperature.", "The force constants were fitted to the forces in 142 randomly displaced supercells, with Born charges found by perturbation theory with r²SCAN.", "The strongest bonds set the cubic forces' share, which says little of a loosely held atom.", "The carriers' medians are weighted by the heat that each mode carries, and that of the free path needn't be the product of the other two. These medians follow whichever modes still carry the heat, so more scattering can raise them.", "Branches are counted from the lowest at each wavevector.", "The phonons' mesh has 810 wavevectors, and a listed mode's share of the heat is that of all its equivalent wavevectors together. The modes nearest Γ also stand for the longer waves that the mesh misses, so their shares, and those of the lowest frequencies, depend on the mesh. The four-phonon rates are sampled at random, so the lifetime and share of a mode that is scattered mostly that way can be far off.", "Tunnelling between branches is in the conductivity, and is left out of the shares of the heat and of the medians.", "An element's sites are numbered in the order in which the structure lists them.", "Wavevectors q are in the reciprocal axes of the conventional cell. After ≡ comes the shortest equivalent one.", "The vibrations are calculated without spin–orbit coupling, which can shift them with such heavy atoms.", "The remaining notes are on the crystal's structure and ground state.", "The ground state's two gaps alone don't show whether spin–orbit coupling has inverted the bands.", "Without spin–orbit coupling, the gap in r²SCAN+rVV10 of a compound of Pb, Bi or Po can be far wider than the real one, as it is in PbTe and Bi₂Te₃.", "With spin–orbit coupling a gap in r²SCAN+rVV10 is usually too narrow, unless the bands are inverted, so it needn't be nearer the real one than the gap without."], "structure": {"cell": {"a": 4.951, "b": 18.918, "c": 7.881}, "sites": [["Ba", "4a", 0, 0.201, 0], ["Sr", "4a", 0, 0.0228, 0.3029], ["Mg", "4a", 0, 0.4067, 0.1404], ["Bi", "4a", 0, 0.1667, 0.5471], ["Bi", "4a", 0, 0.4382, 0.5183]], "relaxed_in": "r²SCAN+rVV10", "starting_structure": "a guess, made by putting other elements into another crystal's structure, and relaxing or resizing it with learned potentials"}, "values": {"conductivity_W_per_m_K": 0.75, "conductivity_by_axis_W_per_m_K": {"a": 1.0, "b": 0.66, "c": 0.56}, "isotopically_pure_conductivity_W_per_m_K": 0.75, "conductivity_in_100_nm_grains_W_per_m_K": 0.62, "conductivity_by_axis_within_one_100_nm_grain_W_per_m_K": {"a": 0.84, "b": 0.54, "c": 0.49}, "frequency_below_which_heat_is_carried_in_100_nm_grains_cm-1": {"50%": 37, "90%": 78}, "percent_of_heat_by_the_lowest_three_branches_in_100_nm_grains": 59, "lattice_thermal_diffusivity_mm2_per_s": 0.68, "isochoric_heat_capacity_MJ_per_m3_K": 1.11, "heat_carriers": {"median_free_path_nm": 10, "median_speed_km_per_s": 1.4, "median_lifetime_ps": 7.1, "percent_of_heat_capacity_that_carries_half_the_heat": 1.5}, "frequency_below_which_heat_is_carried_cm-1": {"50%": 31, "90%": 75}, "percent_of_heat_by_frequency_cm-1": {"0 to 10": 6, "10 to 20": 22, "20 to 30": 21, "30 to 40": 14, "40 to 50": 12, "50 to 60": 8, "60 to 70": 5, "70 to 80": 5, "80 to 90": 2, "90 to 100": 1, "over 100": 4}, "percent_of_heat_by_branch": {"1": 19, "2": 22, "3": 25, "4": 7, "5": 3, "6": 4, "7 to 30": 20}, "modes_that_carry_the_most_heat": [{"branch": 3, "at": "q = (1/15, 0, 0)", "equivalent_wavevectors": 2, "frequency_cm-1": 15, "speed_km_per_s": 3.4, "lifetime_ps": 63, "percent_of_heat": 4.7}, {"branch": 2, "at": "q = (1/15, 1/3, 1/9)", "equivalent_wavevectors": 8, "frequency_cm-1": 15, "speed_km_per_s": 1.7, "lifetime_ps": 33, "percent_of_heat": 2.4}, {"branch": 3, "at": "q = (0, 1/3, 1/9)", "equivalent_wavevectors": 4, "frequency_cm-1": 21, "speed_km_per_s": 2.7, "lifetime_ps": 23, "percent_of_heat": 2.3}, {"branch": 3, "at": "q = (1/15, 1/3, 1/9)", "equivalent_wavevectors": 8, "frequency_cm-1": 28, "speed_km_per_s": 3.1, "lifetime_ps": 9.1, "percent_of_heat": 2.2}, {"branch": 3, "at": "q = (0, 1/3, 0)", "equivalent_wavevectors": 2, "frequency_cm-1": 18, "speed_km_per_s": 2.9, "lifetime_ps": 25, "percent_of_heat": 2.0}, {"branch": 2, "at": "q = (1/15, 1/3, 0)", "equivalent_wavevectors": 4, "frequency_cm-1": 13, "speed_km_per_s": 1.6, "lifetime_ps": 40, "percent_of_heat": 1.5}, {"branch": 3, "at": "q = (1/15, 1/3, 0)", "equivalent_wavevectors": 4, "frequency_cm-1": 26, "speed_km_per_s": 3.3, "lifetime_ps": 9.3, "percent_of_heat": 1.5}, {"branch": 1, "at": "q = (1/15, 0, 0)", "equivalent_wavevectors": 2, "frequency_cm-1": 9, "speed_km_per_s": 2.0, "lifetime_ps": 54, "percent_of_heat": 1.4}], "heat_capacity_weighted_anharmonic_linewidth_percent_of_frequency": 3.7, "cubic_forces_at_classical_thermal_displacements_percent_of_harmonic": 27, "four_phonon_percent_of_heat_carrying_phonons_scattering": 19, "tunnelling_percent_of_conductivity": 12}, "ground_state": {"method": "r²SCAN+rVV10", "program": "dft", "energy_above_hull_meV_per_atom": 0, "magnetic_order": "none"}, "notes_on_the_results": {"notes": ["The conductivity would be 29% higher without four-phonon scattering, and 1% lower in the relaxation-time approximation.", "Our own correction for the longest sound waves, which phono3py's mesh samples poorly, gives 9% of the conductivity.", "The grains' walls are taken to scatter every phonon. The conductivity in grains includes 0.09 W/(m K) of tunnelling, which was calculated again with the walls' scattering added to the modes' widths. The values by axis within one grain include tunnelling.", "Tunnelling isn't calculated again for the mean values without four-phonon scattering and with one isotope of each element, but is held at 0.09 W/(m K).", "By the fitted force constants, the lowest optical mode at Γ is 46 cm⁻¹, moving the atoms mostly along b, with 69% of its kinetic energy on Bi (38% on Bi2 and 30% on Bi1) and 26% on Ba; and the lowest mode of the waves that double the cell, at the zone-boundary point q = (1, 0, 0) ≡ (0, 1, 0), is 21 cm⁻¹, moving the atoms mostly along c, with 73% of its kinetic energy on Bi (43% on Bi2 and 30% on Bi1) and 17% on Sr. Under 40 cm⁻¹ the fit can be off by tens of cm⁻¹, and can hide a weak instability. A mode can be low because its atoms are heavy, so these shares needn't show which atom is held most loosely.", "A separate calculation of its harmonic spectrum, by frozen waves, found no imaginary mode at its own wavevectors."]}, "run_times": {"this_property": ["Drawing of randomly displaced supercells: 1 s on 4 vCPUs (Intel Xeon).", "r²SCAN+rVV10 single point, 146 runs: from 9 s (30 atoms, 2×2×2 k-mesh) to 30 s (50 atoms, 2×2×2 k-mesh) on 16 vCPUs (AMD EPYC), summing to 38 min.", "r²SCAN DFPT permittivity and Born charges with their ground state (10 atoms, 60 k-points, 360-point k-mesh for the density and further k-points of its own for the field's response): 2.8 min on 16 vCPUs (AMD EPYC).", "phono3py and FourPhonon, phonon Boltzmann transport with three-phonon scattering and randomly sampled four-phonon processes, after a fit of force constants to given forces (10 atoms, 810 three-phonon q-points): 3.4 min on 16 vCPUs (AMD EPYC).", "Together these used 12 vCPU-hours."]}}